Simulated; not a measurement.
{"material": "amorphous Si₆₀B₄₀ oxynitride with 46% N", "nominal_atomic_percent": {"B": 16.24, "N": 27.33, "O": 32.08, "Si": 24.36}, "how_its_cells_were_made": "The learned potential PET-MAD-S 1.6 cooled 6 melts of about 99 atoms (starting temperature 3800 to 4200 K) at 110 K/ps, with its pressure corrected to DFT's, to 45% of their starting temperature, and then to 300 K in a few ps. VASP, in r²SCAN+rVV10 without spin, then relaxed each glass's atoms and volume at 0 K. Springs kept the hot anions from pairing. So fast a quench leaves more disorder than a real glass has, and the composition may really crystallise or unmix.", "caution": "Some of these results are doubtful; see the notes after them.", "cells": 6, "density": {"method": "The volume that VASP's r²SCAN+rVV10 gave after the learned potential's quench.", "known_error": "It was 4% from the measured density (root mean square) in 45 oxide glasses and dense films.", "g_per_cm3": 2.34}, "thermal_conductivity": {"method": "Calculated by the harmonic theory of Allen and Feldman, in r²SCAN+rVV10 without spin, by our plane-wave PAW DFT code. That relaxed each cell's atoms again at its volume, to 0.003 eV/Å, and found its force constants by perturbation theory, at 500 eV and Γ. They were interpolated to 4×4×4 wavevectors, with the long-ranged forces of the Born charges. A mode's diffusivity sums its couplings to the others by the heat flux, and we gave that sum's delta function a Gaussian's standard deviation of 1.8 to 2.1 meV, which is four spacings of the lower half of the modes. The modes have Bose–Einstein statistics, and the structure is frozen at every temperature. Anharmonicity, the long free paths of sound waves, any electrons' heat and a film's interfaces are left out.", "known_error": "It usually reads low, and it failed its check on films. For about 55 bulk oxide glasses at room temperature, it gave a median 0.8 of the measured value, and 0.65 to 1.1 for eight in ten. About a quarter of those were measured as diffusivities, which we multiplied by our own heat capacities. For 19 oxide and nitride films the median was 0.8 too, but that range was 0.5 to 1.6, and it predicted the changes between one laboratory's films no better than assuming none. In–Zn and In–Ga–Zn oxides read 0.45 to 0.75, and no oxide of Hf or Zr could be checked. Other temperatures are nearly unchecked, and the cold values can be much lower still, as Si₃N₄'s was at 100 K.", "numerical_tests": "In tests on three to fourteen oxide cells each, other k-points, a higher cutoff or HSE06 moved the value at 300 K by under 2%. Twice the atoms moved Al₂O₃'s by 2%, and SiO₂'s by −1 ± 8%. VASP's force constants, with our own sum, agreed within 3% in two cells.", "at_300_k_w_per_m_k": 0.914, "its_standard_error_over_the_cells": 0.02, "by_cell_at_300_k_w_per_m_k": {"1": 0.911, "2": 0.834, "3": 0.902, "4": 0.971, "5": 0.928, "6": 0.94}, "thermal_diffusivity_at_300_k_mm2_per_s": 0.514, "by_temperature_w_per_m_k": {"100 K": 0.381, "150 K": 0.571, "200 K": 0.716, "250 K": 0.828, "300 K": 0.914, "400 K": 1.04, "500 K": 1.11, "600 K": 1.17}}, "minimum_thermal_conductivity": {"method": "Cahill and Pohl's formula, for comparison, with the speeds of sound from Voigt's averages of VASP's r²SCAN+rVV10 elastic constants. For those a learned potential proposed how the ions follow a strain.", "known_error": "For about 75 oxides and nitrides, the value at 300 K was a median 1.0 times the measured one, and 0.7 to 1.6 for eight in ten. Such cells' Young's moduli average about a fifth under the measured ones, so the speeds are probably a tenth low.", "longitudinal_and_transverse_speeds_km_per_s": [7.41, 4.28], "at_300_k_w_per_m_k": 1.3, "at_high_temperature_w_per_m_k": 1.7}, "thermodynamics": {"method": "Our harmonic sums over the same r²SCAN+rVV10 modes of our DFT code, at constant volume.", "known_error": "They weren't checked against measurements. They leave out anharmonicity, expansion, the glass transition and the configurational entropy.", "heat_capacity_j_per_g_k": {"100 K": 0.231, "150 K": 0.387, "200 K": 0.528, "250 K": 0.653, "300 K": 0.761, "400 K": 0.932, "500 K": 1.05, "600 K": 1.14}, "vibrational_entropy_at_300_k_j_per_k_and_mole_of_atoms": 11.4, "zero_point_energy_mev_per_atom": 119.0}, "vibrations": {"method": "Our sums over the same harmonic r²SCAN+rVV10 modes and Allen–Feldman diffusivities of our DFT code, with the cells pooled. A participation ratio is 1 where all atoms share a mode's energy equally.", "known_error": "They weren't checked against measurements. In four cells of various glasses, VASP's wavenumbers agreed within about 5 cm⁻¹ (root mean square). So small a cell describes the lowest band poorly, and overstates a localised mode's participation ratio.", "columns": ["per cent of the modes", "their mean diffusivity in mm²/s", "per cent of the conductivity at 300 K", "their mean participation ratio at Γ", "per cent of the infrared intensity at Γ, by the Born charges of every cell"], "by_wavenumber_per_cm": {"0 to 100": [3.3, 0.977, 11.7, 0.34, 0.0], "100 to 200": [9.4, 0.712, 23.3, 0.41, 0.2], "200 to 300": [10.4, 0.625, 20.9, 0.44, 0.5], "300 to 400": [11.2, 0.522, 16.9, 0.44, 2.2], "400 to 500": [10.3, 0.42, 10.8, 0.42, 4.6], "500 to 600": [7.0, 0.361, 5.3, 0.39, 2.7], "600 to 700": [8.1, 0.313, 4.3, 0.29, 4.1], "700 to 800": [7.1, 0.282, 2.8, 0.32, 5.5], "800 to 900": [6.4, 0.202, 1.4, 0.25, 9.9], "900 to 1000": [6.0, 0.188, 0.9, 0.19, 14.0], "1000 to 1100": [6.9, 0.199, 0.8, 0.2, 15.8], "1100 to 1200": [4.4, 0.207, 0.4, 0.16, 10.5], "1200 to 1300": [3.4, 0.178, 0.2, 0.11, 10.0], "1300 to 1400": [2.8, 0.199, 0.1, 0.1, 7.9], "1400 to 1500": [2.0, 0.164, 0.1, 0.08, 4.9], "1500 to 1600": [0.5, 0.093, 0.0, 0.04, 1.7], "1600 to 1700": [0.1, 0.045, 0.0, 0.02, 0.3], "1800 to 1900": [0.2, 0.03, 0.0, 0.02, 0.7], "1900 to 2000": [0.4, 0.082, 0.0, 0.03, 2.9], "2000 to 2100": [0.2, 0.055, 0.0, 0.02, 1.5]}}, "dielectric_response": {"method": "Perturbation theory in r²SCAN+rVV10 by our DFT code, on a shifted 2×2×2 mesh, with the ions' part from the harmonic modes at Γ. One soft mode can dominate that part in a cell, so these are medians over every cell.", "known_error": "These weren't themselves checked against measurements. In 356 oxide cells both constants were a median 2% above those of a method in VASP, whose static constant erred by about 25% against measured oxides. That one was 1.6 to 1.8 times too high for five of nine films with much La or Zr, and only 0.4 to 0.6 of the four highest measured constants, those of Nb₂O₅, SrTa₂O₆, LaLuO₃ and a bismuth borate.", "electronic_dielectric_constant": 2.81, "static_dielectric_constant": 4.98, "mean_born_charges_e": {"B": 2.06, "N": -2.04, "O": -1.75, "Si": 3.22}}, "notes_on_the_results": {"caution": ["In these cells, as last relaxed in r²SCAN+rVV10 by our DFT code, boron has only two neighbours within 2 Å at 14 of 97 sites. The learned potential's fast quench often leaves such atoms, which a real glass needn't have. In r²SCAN+rVV10, cells with them typically have a harmonic mode at 1,800 to 2,100 cm⁻¹, which cells without them lack."]}, "run_times": ["r²SCAN+rVV10 relaxation, perturbation theory with a field and Allen–Feldman sums in our DFT code, 6 runs (96 to 101 atoms): 323 to 457 s each on 16 vCPUs (AMD EPYC, Intel Xeon)."]}